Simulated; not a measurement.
{"formula": "Cs2TlYF6", "space_group": "Fm-3m", "property": "band gap", "method": {"name": "HSE06, without phonons or spin–orbit coupling, but for the values that name the coupling", "program": "dft", "known_error": "In our tests on ten halides of Tl or Pb, HSE06 without spin–orbit coupling missed the measured gap by 0.3 eV on average, either way."}, "notes": ["HSE06's band edges were sought on its k-mesh, at points where the ground state's bands lie at or near their edges, and where its own levels pointed to a narrower gap. So a place that symmetry doesn't fix is usually taken from those bands, and is only rough.", "The change that spin–orbit coupling makes to the gap is from HSE06 made self-consistent with it.", "In our tests on five halides of Tl or Pb, HSE06's gap with the coupling was 0.4 to 1.0 eV narrower than the measured one.", "Coordinates of k are in the reciprocal axes of the conventional cell."], "structure": {"cell": {"a": 9.645}, "sites": [["Cs", "8c", 0.25, 0.25, 0.25], ["Tl", "4a", 0, 0, 0], ["Y", "4b", 0.5, 0.5, 0.5], ["F", "24e", 0.2756, 0, 0]], "relaxed_in": "r²SCAN", "starting_structure": "a calculated one from the Materials Project"}, "values": {"band_gap_eV": 6.0, "gap_type": "indirect", "valence_top_at": "L", "conduction_bottom_at": "near k = (0.5, 0, 0)", "least_direct_gap_eV": 6.3, "least_direct_gap_at": "near k = (0.5, 0, 0)", "band_gap_with_spin_orbit_eV": 5.77, "least_direct_gap_with_spin_orbit_eV": 5.9}, "ground_state": {"method": "r²SCAN", "program": "dft", "energy_above_hull_meV_per_atom": 18, "band_gap_eV": 5.31, "band_gap_with_spin_orbit_eV": 5.04, "magnetic_order": "none"}, "run_times": {"this_property": ["HSE06 single point with band energies, 2 runs (10 atoms): 5 s (16 k-points, bands at 3 k-points) and 12 s (3×3×3 k-mesh, bands at 4 k-points) on 16 vCPUs.", "HSE06+SOC single point with band energies (10 atoms, 16 k-points, bands at 3 k-points): 61 s on 16 vCPUs (Intel Xeon).", "Together these used 21 vCPU-minutes."]}}